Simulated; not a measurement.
{"material": "amorphous SiO₂/largely crystalline HfO₂ with an oxide layer of 50% Dy and 50% Lu", "family": "dipole layers between amorphous silica and largely crystalline hafnia", "design": {"dopant": "Lu", "codopant": "Dy", "share": 50}, "added_cations_1e14_per_cm2": {"Dy": 3.63, "Lu": 3.63}, "method": "Learned potentials made this structure. NEP89 quenched the two films, and PET-MAD relaxed them, and then, with every mass set to 25 u, melted the middle of the stack at 5000 K, held it at 3200 K for 4.5 ps, cooled it to 1400 K in 9 ps and then to 100 K, and relaxed it. r²SCAN in our DFT code at 500 eV (PAW, Γ point, dipole correction) then relaxed it for up to 12 steps, towards 0.12 eV/Å. Atoms tagged 0 stayed where the potentials put them, and those tagged 2 moved as one body. The undoped stacks' and crystalline oxides' values were calculated beforehand in our DFT code, with the same PAW files. A threshold shift is the vacuum step of a blank, which is the same stack with a layer of HfO₂, less this stack's. The learned potential is poor for open 4f shells, so it melted Y in place of Dy, and only the DFT relaxation tells the two apart. There Dy is trivalent, with its 4f electrons held in the core, so their levels are left out of the gap.", "check_against_measurements": "This method missed its check: for six elements, differences between mean shifts were 0.32 V off, where 0.25 was allowed and predicting no change gives 0.44. That supports a large change's direction, and not its size. The other quantities are unchecked. Measured with Dy alone, in other stacks: about −0.25 V from a 1 nm cap, of which an unknown share reached the interface (Van Elshocht et al., Journal of Vacuum Science and Technology B 27, 209, 2009). No measured shift was compared for Lu.", "limits": "There is no silicon channel, gate metal or fixed charge, and the layer was put at the interface by hand. The potentials have no explicit long-range electrostatics. PET-MAD's energies favour large dipoles more than r²SCAN's do, so it probably exaggerates differences between layers. The slab's free faces can set its gap. The melt's height is fixed by an assumed volume for each oxide, which the added thickness mostly repeats.", "note": "This is one small glass. Its step scatters from glass to glass by 0.6 to 1.2 V, depending on the layer, so only the mean of many is a prediction. A state's shares are as our DFT code divides it among the atoms, and another division would give other shares.", "caution": "Some of these results are doubtful; see the notes after them.", "zero_of_the_shifts": "The blank only adds HfO₂ to HfO₂, which should shift nothing, yet its vacuum step lies 0.26 ± 0.05 V from that of the stack with no layer, for an unknown cause. So the zero of these shifts is unsure by about that much, and those from the blank were mostly more negative than the measured ones.", "threshold_shift_of_all_cells_V": {"mean": -0.386, "standard_error": 0.072, "cells": 128, "mean_from_the_stack_with_no_layer": -0.121}, "r2SCAN": {"vacuum_step_hafnia_less_silica_eV": -1.596, "slab_gap_eV": 3.604, "highest_filled_state_shares": {"Si": 0.0, "O": 0.94, "Hf": 0.05, "Dy": 0.0, "Lu": 0.0}, "lowest_empty_state_shares": {"Si": 0.0, "O": 0.42, "Hf": 0.57, "Dy": 0.0, "Lu": 0.0}, "threshold_shift_V": -0.317, "largest_force_left_eV_per_angstrom": 0.094, "dopants": {"Dy": {"effective_coordination_number": 5.37, "oxygen_bond_angstrom": 2.255, "share_of_its_oxygens_on_Si": 0.3, "share_of_its_oxygens_on_Hf": 0.7}, "Lu": {"effective_coordination_number": 5.19, "oxygen_bond_angstrom": 2.219, "share_of_its_oxygens_on_Si": 0.55, "share_of_its_oxygens_on_Hf": 0.5}}, "Si_O_Si_bridges": 41, "oxygens_on_one_Si": 14, "O_O_bonds": 0}, "structure_from_the_learned_potentials": {"cell_angstrom": [10.5, 10.5, 29.0], "elements": "Si Si O O O O Si Si O Si Si Si O O Si O O O O O Si Si Si O Si Si O O Si Si O Si O O O O O Si Si O O O O O O O O O O O Si O Si O O O Si O O O Si O O O O O O O O Si Si O O O O O O O O Hf Hf O Hf Hf O O Hf O O Hf Hf O O O Hf O O O O O O O Hf O O Hf Hf Hf Hf O O Hf Hf O O O Hf Hf O O O O O O Hf O O Hf Hf O O O O Hf O O Hf O O O Hf O Hf O O Dy Lu O O O O Lu O O Lu O O Dy O Lu Dy O Dy O", "tags": "01010001011101111101010101100000111011110001101110110101101000011001101012222211222222211221121212121111111222211221222111212212121221111122111111111111111111111111", "positions_angstrom": [[0.085, 1.847, 6.228], [0.989, 8.11, 9.263], [5.733, 1.923, 8.891], [1.526, 2.444, 11.277], [9.48, 2.924, 5.597], [9.494, 8.159, 6.168], [8.336, 3.964, 6.224], [0.384, 9.421, 12.022], [6.788, 7.422, 5.938], [3.179, 2.633, 11.331], [6.94, 1.608, 9.929], [1.382, 0.778, 14.12], [6.843, 3.628, 5.649], [3.081, 6.567, 11.458], [4.46, 7.47, 11.291], [2.381, 5.75, 13.829], [5.688, 6.492, 11.686], [7.583, 2.004, 13.509], [8.656, 5.58, 6.12], [7.92, 6.998, 13.026], [0.212, 9.227, 6.519], [0.282, 3.517, 11.258], [4.4, 2.756, 8.496], [9.53, 3.201, 12.24], [8.275, 7.118, 6.6], [8.645, 7.185, 9.734], [1.148, 8.935, 10.661], [4.267, 8.167, 5.157], [3.259, 9.254, 5.907], [3.869, 7.798, 8.275], [1.657, 8.867, 5.796], [5.261, 3.991, 5.91], [4.876, 0.942, 17.751], [8.037, 5.934, 10.57], [1.509, 10.381, 12.742], [4.216, 2.88, 5.285], [10.381, 1.308, 14.309], [5.261, 1.651, 16.27], [7.219, 6.022, 12.004], [3.619, 3.187, 9.84], [1.594, 2.156, 5.679], [10.28, 0.24, 6.032], [2.362, 7.375, 8.703], [4.636, 7.91, 9.718], [3.357, 3.961, 12.339], [8.092, 7.309, 8.22], [6.814, 0.216, 10.78], [4.107, 1.444, 11.83], [8.388, 1.511, 9.207], [3.715, 9.208, 7.478], [7.897, 3.128, 12.389], [8.109, 8.485, 10.548], [5.203, 6.975, 5.836], [7.264, 4.568, 12.742], [8.313, 3.641, 7.804], [7.2, 9.684, 13.002], [7.927, 9.734, 11.567], [0.012, 2.103, 7.83], [10.269, 7.07, 9.57], [4.516, 6.73, 7.276], [3.172, 1.799, 5.956], [5.078, 5.465, 5.21], [3.427, 1.845, 7.567], [0.989, 4.939, 11.654], [10.074, 3.617, 9.812], [3.462, 0.288, 5.4], [4.916, 3.97, 7.523], [4.239, 8.705, 12.326], [7.1, 2.789, 11.012], [9.313, 2.744, 8.698], [2.443, 5.321, 12.26], [0.502, 9.185, 8.138], [8.666, 2.753, 20.239], [4.313, 4.296, 22.03], [1.837, 2.541, 23.788], [4.646, 6.046, 23.842], [9.896, 2.539, 23.843], [1.837, 6.043, 23.789], [1.706, 10.091, 15.254], [8.229, 6.571, 17.654], [3.203, 9.543, 22.315], [7.086, 9.544, 23.787], [5.791, 7.792, 23.417], [0.539, 4.288, 23.418], [4.313, 0.794, 22.031], [1.785, 7.794, 21.829], [0.538, 7.789, 23.416], [3.195, 5.45, 16.812], [1.56, 4.178, 18.6], [0.542, 0.789, 23.418], [8.454, 9.542, 22.315], [9.139, 9.699, 15.51], [4.598, 5.97, 20.148], [9.566, 0.79, 22.03], [0.511, 2.607, 17.441], [7.036, 7.789, 21.83], [1.121, 7.58, 16.007], [1.837, 9.541, 23.788], [10.231, 0.604, 17.846], [7.087, 6.044, 23.789], [9.546, 8.225, 18.048], [3.394, 9.444, 20.28], [6.408, 5.149, 19.833], [2.34, 1.835, 17.506], [5.978, 9.731, 19.951], [10.194, 8.066, 19.966], [10.395, 4.264, 19.936], [3.202, 6.045, 22.315], [5.788, 0.792, 23.417], [4.645, 9.542, 23.842], [7.083, 2.541, 23.787], [9.36, 0.736, 19.701], [0.305, 9.361, 16.816], [9.896, 6.04, 23.84], [1.786, 4.292, 21.832], [4.887, 0.559, 15.119], [8.452, 2.539, 22.316], [8.453, 6.04, 22.315], [4.643, 2.546, 23.843], [5.922, 3.233, 19.21], [9.637, 6.058, 16.331], [0.476, 9.804, 20.096], [9.563, 4.288, 22.031], [9.538, 4.046, 18.181], [3.203, 2.544, 22.315], [7.035, 0.791, 21.831], [7.22, 7.252, 16.147], [5.788, 4.293, 23.418], [7.77, 2.934, 17.879], [7.033, 4.294, 21.832], [6.516, 7.009, 18.86], [1.786, 0.794, 21.83], [9.564, 7.791, 22.028], [4.937, 8.111, 19.8], [9.175, 2.406, 16.415], [3.684, 2.155, 20.072], [5.644, 1.097, 19.757], [0.472, 2.218, 19.652], [4.314, 7.794, 22.028], [9.896, 9.54, 23.842], [8.578, 1.109, 15.026], [0.476, 6.286, 19.192], [1.08, 5.773, 17.122], [8.597, 9.409, 20.287], [7.042, 4.846, 17.785], [5.035, 6.819, 16.618], [3.598, 9.807, 16.601], [4.385, 8.315, 17.924], [9.487, 10.233, 11.759], [4.048, 8.19, 15.284], [1.05, 4.028, 16.042], [3.585, 3.439, 18.296], [6.85, 1.929, 16.261], [2.412, 1.974, 14.228], [2.859, 3.857, 14.966], [8.529, 5.819, 20.168], [4.488, 3.085, 16.226], [2.134, 0.555, 19.459], [1.943, 9.517, 17.859], [5.198, 0.02, 12.941], [8.977, 7.596, 14.653], [7.51, 1.113, 18.804], [2.294, 7.994, 14.066], [0.195, 8.214, 13.103]]}, "structure_after_r2SCAN": {"cell_angstrom": [10.5, 10.5, 29.0], "elements": "Si Si O O O O Si Si O Si Si Si O O Si O O O O O Si Si Si O Si Si O O Si Si O Si O O O O O Si Si O O O O O O O O O O O Si O Si O O O Si O O O Si O O O O O O O O Si Si O O O O O O O O Hf Hf O Hf Hf O O Hf O O Hf Hf O O O Hf O O O O O O O Hf O O Hf Hf Hf Hf O O Hf Hf O O O Hf Hf O O O O O O Hf O O Hf Hf O O O O Hf O O Hf O O O Hf O Hf O O Dy Lu O O O O Lu O O Lu O O Dy O Lu Dy O Dy O", "tags": "01010001011101111101010101100000111011110001101110110101101000011001101012222211222222211221121212121111111222211221222111212212121221111122111111111111111111111111", "positions_angstrom": [[0.085, 1.847, 6.228], [1.013, 8.133, 9.258], [5.733, 1.923, 8.891], [1.559, 2.667, 11.325], [9.48, 2.924, 5.597], [9.494, 8.159, 6.168], [8.336, 3.964, 6.224], [0.515, 9.676, 11.88], [6.788, 7.422, 5.938], [3.223, 2.835, 11.342], [6.975, 1.663, 9.882], [1.537, 1.1, 13.871], [6.843, 3.628, 5.649], [3.105, 6.864, 11.403], [4.539, 7.676, 11.235], [2.427, 6.063, 13.709], [5.696, 6.651, 11.703], [7.601, 2.041, 13.299], [8.656, 5.58, 6.12], [8.029, 6.957, 12.956], [0.212, 9.227, 6.519], [0.296, 3.714, 11.239], [4.4, 2.756, 8.496], [9.515, 3.504, 12.229], [8.275, 7.118, 6.6], [8.664, 7.223, 9.721], [1.26, 9.026, 10.59], [4.267, 8.167, 5.157], [3.259, 9.254, 5.907], [3.869, 7.798, 8.275], [1.657, 8.867, 5.796], [5.261, 3.991, 5.91], [5.086, 1.334, 17.518], [8.0, 5.982, 10.521], [1.657, 10.671, 12.505], [4.216, 2.88, 5.285], [10.521, 1.595, 14.03], [5.493, 2.05, 16.058], [7.199, 6.079, 11.959], [3.623, 3.269, 9.806], [1.594, 2.156, 5.679], [10.28, 0.24, 6.032], [2.362, 7.375, 8.703], [4.713, 7.994, 9.648], [3.408, 4.25, 12.237], [8.092, 7.309, 8.22], [6.878, 0.327, 10.852], [4.209, 1.689, 11.847], [8.401, 1.473, 9.145], [3.715, 9.208, 7.478], [7.892, 3.267, 12.276], [8.179, 8.569, 10.496], [5.203, 6.975, 5.836], [7.09, 4.611, 12.662], [8.313, 3.641, 7.804], [7.508, 9.679, 12.985], [8.088, 9.834, 11.491], [0.012, 2.103, 7.83], [10.29, 7.111, 9.604], [4.516, 6.73, 7.276], [3.172, 1.799, 5.956], [5.078, 5.465, 5.21], [3.427, 1.845, 7.567], [1.014, 5.163, 11.543], [10.077, 3.637, 9.795], [3.462, 0.288, 5.4], [4.916, 3.97, 7.523], [4.402, 8.972, 12.188], [7.207, 2.923, 10.846], [9.313, 2.744, 8.698], [2.454, 5.591, 12.156], [0.502, 9.185, 8.138], [8.868, 3.234, 19.938], [4.522, 4.759, 21.748], [2.045, 3.004, 23.506], [4.854, 6.509, 23.56], [10.104, 3.001, 23.56], [2.045, 6.506, 23.506], [1.894, 10.427, 14.999], [8.469, 7.038, 17.434], [3.411, 10.006, 22.033], [7.294, 10.007, 23.504], [5.999, 8.255, 23.134], [0.748, 4.751, 23.135], [4.522, 1.257, 21.749], [1.994, 8.256, 21.547], [0.747, 8.252, 23.134], [3.439, 5.788, 16.578], [1.784, 4.622, 18.355], [0.75, 1.252, 23.136], [8.662, 10.004, 22.033], [9.3, 10.125, 15.407], [4.783, 6.409, 19.88], [9.774, 1.253, 21.748], [0.73, 3.052, 17.195], [7.244, 8.252, 21.547], [1.516, 7.99, 15.895], [2.045, 10.004, 23.506], [10.489, 1.038, 17.596], [7.296, 6.507, 23.507], [9.79, 8.669, 17.849], [3.62, 9.923, 20.007], [6.606, 5.604, 19.564], [2.574, 2.321, 17.223], [6.201, 10.16, 19.667], [10.472, 8.535, 19.737], [10.618, 4.732, 19.668], [3.41, 6.508, 22.033], [5.997, 1.255, 23.135], [4.853, 10.005, 23.56], [7.292, 3.004, 23.505], [9.585, 1.175, 19.416], [0.541, 9.734, 16.582], [10.105, 6.502, 23.558], [1.994, 4.755, 21.55], [5.122, 0.94, 14.929], [8.661, 3.002, 22.034], [8.661, 6.503, 22.032], [4.851, 3.008, 23.561], [6.131, 3.688, 18.92], [9.852, 6.629, 16.065], [0.714, 10.282, 19.863], [9.772, 4.751, 21.749], [9.775, 4.549, 17.895], [3.411, 3.007, 22.033], [7.244, 1.254, 21.548], [7.385, 7.732, 15.974], [5.996, 4.756, 23.136], [7.998, 3.413, 17.647], [7.241, 4.756, 21.55], [6.714, 7.455, 18.624], [1.994, 1.257, 21.548], [9.772, 8.254, 21.746], [5.138, 8.553, 19.538], [9.399, 2.845, 16.184], [3.893, 2.638, 19.827], [5.879, 1.522, 19.497], [0.68, 2.681, 19.39], [4.523, 8.257, 21.746], [10.104, 10.002, 23.56], [8.776, 1.469, 14.889], [0.716, 6.735, 18.964], [1.296, 6.193, 16.88], [8.833, 9.867, 20.014], [7.266, 5.317, 17.525], [5.243, 7.203, 16.379], [3.806, 10.186, 16.353], [4.55, 8.696, 17.675], [9.613, 10.439, 11.516], [4.287, 8.577, 15.024], [1.224, 4.463, 15.794], [3.821, 3.919, 18.035], [7.077, 2.342, 16.058], [2.533, 2.316, 14.044], [3.057, 4.197, 14.777], [8.738, 6.279, 19.891], [4.74, 3.48, 15.979], [2.354, 1.048, 19.19], [2.156, 10.006, 17.628], [5.458, 0.27, 12.83], [8.937, 8.082, 14.384], [7.725, 1.566, 18.553], [2.483, 8.319, 13.866], [0.295, 8.561, 13.039]]}, "notes_on_the_results": {"known_limit": "Where our DFT code holds a lanthanide's 4f shell in the core, it uses pslibrary's PAW files with an added f projector. That projector was set by agreement with VASP, so a repeat in VASP isn't wholly independent. "}, "run_times": ["melt and quench of 2 cells with the learned potential PET-MAD, 64 runs (164 atoms): 3,044 to 5,144 s each on 4 vCPUs (AMD EPYC).", "r²SCAN relaxation in our DFT code, 128 runs (164 atoms): 127 to 1,263 s each on 16 vCPUs (AMD EPYC, Intel Xeon).", "HSE06 single point in our DFT code, 4 runs (164 atoms): 567 to 900 s each on 16 vCPUs (AMD EPYC)."]}